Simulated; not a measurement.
{"formula": "Ca4Au5Si2", "space_group": "P2/m", "property": "orbital make-up of the electronic states", "method": {"name": "r²SCAN, with Löwdin's projections of the states", "program": "our DFT code", "known_error": "In our tests on 61 crystals, our DFT code and VASP agreed within 0.05 eV on a centre and 1 point on a share nine times in ten, but another choice of orbitals often changes a share by 10 to 60% of itself, and typically moves a centre by 0.1 eV, or by 0.3 for an early metal's d and 0.7 for a metal's p."}, "notes": ["Our DFT code projects the states on free atoms' orbitals, made orthogonal by Löwdin's method, and our own script averages over energy, so counts and shares are approximate.", "A shell's centre is the mean energy of the middle 80% of its filled states, over all its element's atoms, and its marks are the means around their 10% and 90% points. Its count includes its share of the bonds, so a formally empty shell has one too.", "Energies are from the Fermi level, and states are counted down to −12 eV, or −17 for Si 3p. A shell may have gaps between its marks, so its centre is a mean and needn't be a level. Weight in a distant band can pull a mark far out, and the centre too.", "Densities of states are of both spins, and are converged to about 5%, except beside narrow peaks and in dips. Those at the Fermi level are averaged over about 0.1 eV, so beside a steep edge they take in its tail.", "The empty d shell of Ca is projected on for the shares, and not for the counts.", "The d shell of Ca is wide enough to take in part of the neighbours' states, so its weight at the Fermi level can be too high.", "These states are calculated without spin–orbit coupling, which would split Au 5d."], "caution": "Some of these results are doubtful; see the notes after them.", "values": {"filled_shells": {"Au 5d": {"electrons_per_atom": 9.8, "centre_eV": -4.79, "lower_mark_eV": -5.8, "upper_mark_eV": -3.6}, "Si 3p": {"electrons_per_atom": 3.5, "centre_eV": -3.03, "lower_mark_eV": -6.6, "upper_mark_eV": -0.5}}, "states_at_the_fermi_level_per_eV_per_atom": 0.38, "mean_states_per_eV_per_atom_in_ranges_from_the_fermi_level": {"−1.5 to 0 eV": 0.39, "−0.3 to 0 eV": 0.41, "0 to 0.3 eV": 0.39, "0 to 1.5 eV": 0.43}, "shares_at_the_fermi_level_percent": {"Ca 3d": 29, "Si 3p": 22, "Au 5d": 8, "the rest": 42}, "states_at_the_fermi_level_per_eV_per_atom_of_its_element": {"Ca 3d": 0.3, "Au 5d": 0.064, "Si 3p": 0.46}}, "structure": {"cell": {"a": 7.071, "b": 4.156, "c": 8.354, "beta": 88.91}, "sites": [["Ca", "2m", 0.2413, 0, 0.3955], ["Ca", "2m", 0.2807, 0, 0.8728], ["Au", "1b", 0, 0.5, 0], ["Au", "2n", 0.0804, 0.5, 0.6563], ["Au", "2n", 0.3564, 0.5, 0.1399], ["Si", "2n", 0.4323, 0.5, 0.6262]], "relaxed_in": "r²SCAN", "starting_structure": "a calculated one from the Alexandria database"}, "ground_state": {"method": "r²SCAN", "program": "our DFT code", "energy_above_hull_meV_per_atom": 85, "magnetic_order": "none"}, "notes_on_the_results": {"notes": ["Within 1.5 eV of the Fermi level the density of states, per eV and atom and averaged over about 0.1 eV, is highest (0.49) at +0.85 eV. Within 1.5 eV of the Fermi level it is lowest (0.31) at −1.10 eV.", "The rest of the states lies in shells that aren't named, such as most elements' outer s, or in no orbital, as between the atoms. At the Fermi level it is so large that the named shells are a poor description. Most metals' empty p shells aren't projected on, so their neighbours' counts and shares take in part of that weight."]}, "run_times": {"this_property": ["Our DFT code, r²SCAN single point with density of states, 2 runs (11 atoms, 225 k-points, 1,280-point k-mesh for the density of states): 29 to 42 s each on 16 vCPUs (AMD EPYC).", "Of these, the runs added for the analysis of the shells (methods run: r²SCAN) used 11 vCPU-minutes.", "Of these, the runs added for the analysis of the Fermi level (methods run: r²SCAN) used 7.7 vCPU-minutes.", "A calculation may also rest on runs that weren't added for it."]}}